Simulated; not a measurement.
{"formula": "YCu6Ge2", "space_group": "P4/mmm", "property": "electric field gradients and quadrupole couplings", "method": {"name": "r²SCAN", "program": "dft", "known_error": "In our tests on 74 crystals, 83 quadrupole couplings of various elements lay typically 10% from the measured ones, and within 25% four times in five, though small ones can be far off."}, "notes": ["The gradients are for atoms at rest. Vzz is the tensor's principal value of largest size. A coupling is the size of eQVzz/h, for the isotope's tabulated quadrupole moment Q (Stone, IAEA, INDC(NDS)-0833, 2021). A site's number counts its element's sites in the structure's order."], "caution": "Some of these results are doubtful; see the notes after them.", "values": {"sites": {"Y": {"Vzz_1e21_V_per_m2": 0.6, "asymmetry": 0.0}, "Cu1": {"Vzz_1e21_V_per_m2": 1.33, "asymmetry": 0.0, "Vzz_axis": "along c", "isotope": "63Cu", "quadrupole_coupling_size_MHz": 7.05, "highest_NQR_line_MHz": 3.53}, "Cu2": {"Vzz_1e21_V_per_m2": 2.79, "asymmetry": 0.0, "Vzz_axis": "along c (towards a neighbouring Ge)", "isotope": "63Cu", "quadrupole_coupling_size_MHz": 14.8, "highest_NQR_line_MHz": 7.42}, "Cu3": {"Vzz_1e21_V_per_m2": 0.59, "asymmetry": 0.17, "Vzz_axis": "at right angles to c", "isotope": "63Cu", "quadrupole_coupling_size_MHz": 3.15, "highest_NQR_line_MHz": 1.58}, "Ge": {"Vzz_1e21_V_per_m2": 8.1, "asymmetry": 0.0, "isotope": "73Ge", "quadrupole_coupling_size_MHz": 38.4, "highest_NQR_line_MHz": 6.39}}}, "structure": {"cell": {"a": 4.033, "c": 7.989}, "sites": [["Y", "1a", 0, 0, 0], ["Cu", "1b", 0, 0, 0.5], ["Cu", "1d", 0.5, 0.5, 0.5], ["Cu", "4i", 0, 0.5, 0.3176], ["Ge", "2h", 0.5, 0.5, 0.1548]], "relaxed_in": "r²SCAN", "starting_structure": "a calculated one from the Alexandria database"}, "ground_state": {"method": "r²SCAN", "program": "dft", "energy_above_hull_meV_per_atom": 56, "magnetic_order": "none"}, "notes_on_the_results": {"notes": ["By Löwdin's projections, Cu1's d orbitals hold 9.82 electrons, and dxy + dx²−y² − (dxz + dyz)/2 − dz² is −0.01, with z along the axis of Vzz; Cu2's d orbitals hold 9.78 electrons, and dxy + dx²−y² − (dxz + dyz)/2 − dz² is +0.02, with z along the axis of Vzz; Cu3's d orbitals hold 9.75 electrons, and dxy + dx²−y² − (dxz + dyz)/2 − dz² is −0.05, with z along the axis of Vzz. These counts move charge from anions to cations, so they compare only between sites with like neighbours, and to about 0.03 electron. A positive imbalance makes Vzz more positive, but uneven p orbitals, which aren't counted, often outweigh it.", "At Y and Ge, a coarser mesh of k-points may change the gradient by up to a quarter, or by 0.04 × 10²¹ V/m² where it is small."]}, "run_times": {"this_property": ["r²SCAN single point with electric field gradients (9 atoms, 3,072 k-points): 27 s on 16 vCPUs (Intel Xeon).", "r²SCAN single point with electric field gradients (9 atoms, 1,440 k-points): 49 s on 4 vCPUs (Intel Xeon).", "r²SCAN single point (9 atoms, 648 k-points): 32 s on 4 vCPUs (Intel Xeon).", "Together these used 13 vCPU-minutes."]}}